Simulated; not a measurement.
{"formula": "Pd3Sn", "space_group": "Pm-3m", "property": "surface energy and work function", "of": {"face": "(1 1 0)", "termination": "half a plane of PdSn, with 2 Pd at 1.41 Å beneath it as cut"}, "method": {"name": "r²SCAN on a slab", "program": "dft", "known_error": "In our r²SCAN tests, work functions were 0.2 eV too low on average and up to 0.7 (37 faces of 16 crystals), and five elements' mean surface energies within 21% of measurement; compounds' are untested."}, "notes": ["The surface stress is rough: in our test on one face of a metal, it went from 0.8 to 1.9 N/m with the mesh and the thickness.", "The cut leaves half of one plane on each side, and a face that ends in a whole plane can have very different values.", "The cut breaks 26.5 Pd–Pd (2.83 Å) and 26.5 Pd–Sn (2.83 Å) bonds per nm², for the two new faces together.", "The slab is bare and stoichiometric. A learned potential (PET-OMat) chose its cut and starting positions, from which r²SCAN relaxed it. A reconstruction may have been missed, and no other thickness was tried.", "The values leave out spin–orbit coupling."], "caution": "The crystal's structure or ground state is in some doubt; see the notes after the results.", "values": {"surface_energy_J_per_m2": 1.5, "work_function_eV": 4.6, "tensile_surface_stress_averaged_over_directions_N_per_m": 1.5, "outer_atoms_move_out_from_slab_middle_A": {"Pd": -0.11, "Sn": -0.2}}, "structure": {"cell": {"a": 4.002}, "sites": [["Pd", "3c", 0, 0.5, 0.5], ["Sn", "1a", 0, 0, 0]], "relaxed_in": "r²SCAN", "starting_structure": "a measured one from the Crystallography Open Database", "slab": {"atoms": 48, "thickness_A": 17.0, "surface_cell": {"a": 5.66, "b": 8.0, "gamma": 90.0}}}, "ground_state": {"method": "r²SCAN", "program": "dft", "energy_above_hull_meV_per_atom": 0, "magnetic_order": "none"}, "notes_on_the_results": {"notes": ["Another cut of this face gives 1.5 J/m², as the mean of its two sides.", "Another cut of this face gives 1.5 J/m².", "The remaining notes are on the crystal's structure and ground state.", "Learned potentials relaxed some other structures of this formula and put them higher, and DFT didn't calculate them, so one may still be lower.", "Spin–orbit coupling takes the ground state's density of states at the Fermi level from 0.21 to 0.16 per eV per atom."]}, "run_times": {"this_property": ["The learned potential PET-OMat, first guess at the structure, which DFT may not use (4 atoms): 16 s on 4 vCPUs (AMD EPYC).", "The learned potential PET-OMat, screening and relaxations of candidate slabs, 3 runs (at most 112 atoms): from 25 s (1 face) to 78 s (8 faces) on 16 vCPUs (AMD EPYC), summing to 2.3 min.", "r²SCAN relaxation in a fixed cell, 5 runs (cell with vacuum): from 55 s (16 atoms, 81 k-points, 4 steps) to 4.4 min (48 atoms, 35 k-points, 4 steps) on 16 vCPUs (AMD EPYC), summing to 12 min.", "r²SCAN single point, 4 runs (cell with vacuum): from 24 s (28 atoms, 100 k-points) to 4.4 min (48 atoms, 70 k-points) on 16 vCPUs, summing to 8.5 min.", "r²SCAN single point, 5 runs: from 28 s (4 atoms, 3,332 k-points) to 2.4 min (16 atoms, 196 k-points, cell with vacuum) on 4 vCPUs, summing to 7.7 min.", "Together these used 6.7 vCPU-hours.", "These runs were for 5 cuts of its faces together."]}}